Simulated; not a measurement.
{"formula": "CsTlAg2I4", "space_group": "I222", "property": "spin–orbit splittings at the band edges", "method": {"name": "r²SCAN with spin–orbit coupling", "program": "dft", "known_error": "In our tests on 11 semiconductors with no atom heavier than tellurium, r²SCAN's split-off energies were typically 5% under the measured ones (in Carrier and Wei, arXiv:cond-mat/0403409), while its gaps are usually too narrow, and its spin splittings have had only one test against measurement (Sakano et al., arXiv:1205.3005)."}, "notes": ["The bands, and so the gap, were made self-consistent with spin–orbit coupling, with no atom moved.", "Coordinates of k are in the reciprocal axes of the conventional cell.", "The remaining notes are on the crystal's structure and ground state.", "r²SCAN+rVV10 puts Cu's and Ag's filled d levels too high, so such a compound's gap is typically 1 to 2 eV too narrow, and can close."], "values": {"r²SCAN_gap_without_the_coupling_eV": 2.57, "r²SCAN_gap_with_the_coupling_eV": 2.48, "valence_top_at": "near k = (0, 0.98, 0.02)", "conduction_bottom_at": "near k = (0.13, 0, 0)", "valence_spin_splitting_meV": 8, "valence_spin_splitting_coefficient_α_eV_Å": 0.25, "conduction_spin_splitting_meV": 16, "conduction_spin_splitting_coefficient_α_eV_Å": 0.11}, "structure": {"cell": {"a": 8.441, "b": 8.79, "c": 8.699}, "sites": [["Cs", "2a", 0, 0, 0], ["Tl", "2c", 0, 0, 0.5], ["Ag", "4j", 0, 0.5, 0.1689], ["I", "8k", 0.2266, 0.2955, 0.7852]], "relaxed_in": "r²SCAN+rVV10", "starting_structure": "a calculated one from the Alexandria database"}, "ground_state": {"method": "r²SCAN+rVV10", "program": "dft", "energy_above_hull_meV_per_atom": 75, "magnetic_order": "none"}, "notes_on_the_results": {"notes": ["Without the coupling, neither edge is a threefold level that lies clear of the other bands, so no split-off energy is given.", "Spins at the valence edge: the band's two branches lie 8.4 meV apart. The edge lies 0.021 Å⁻¹ from the zone-boundary point k = (0, 1, 0), where time reversal makes them meet, and 2.3 meV higher than the band there. Near that point they part by 2αk, with a linear coefficient α of 0.25 eV Å along [0 1 0] and 0.14 across it. The spins point towards the point or away from it, in a radial pattern, one way where k lies along [0 1 0] and the other way where it lies across that. Their component along any one axis makes up at most 59% of their squared length, with each direction of k weighted by its splitting squared. Rashba's pattern makes up 0% of the spins' squared length, with the same weights.", "Spins at the conduction edge: the band's two branches lie 16 meV apart. The edge lies 0.093 Å⁻¹ from Γ, where time reversal makes them meet, and 7.5 meV lower than the band there. Near Γ they part by 2αk, with a linear coefficient α of 0.11 eV Å along [0 0 1], 0.09 along [1 0 0], and 0.06 at right angles to both. The spins point towards the point or away from it, in a radial pattern, one way where k lies along [0 0 1] and the other way where it lies across that. Their component along any one axis makes up at most 53% of their squared length, with each direction of k weighted by its splitting squared. Rashba's pattern makes up 0% of the spins' squared length, with the same weights."]}, "run_times": {"this_property": ["r²SCAN single point, 2 runs (8 atoms): 13 s (3×3×3 k-mesh) and 20 s (108 k-points) on 4 vCPUs (Intel Xeon).", "r²SCAN single point with band energies, 2 runs (8 atoms, 3×3×3 k-mesh): 15 s (bands at 8 k-points) and 42 s (bands at 54 k-points) on 4 vCPUs (Intel Xeon).", "r²SCAN+SOC single point with band energies (8 atoms, 3×3×3 k-mesh, with a search for the band edges over many further k-points): 42 s on 16 vCPUs (Intel Xeon).", "Together these used 17 vCPU-minutes."]}}